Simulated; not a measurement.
{"formula": "PuPtIn", "space_group": "P-62m", "property": "electric field gradients and quadrupole couplings", "method": {"name": "r²SCAN", "program": "dft", "known_error": "These runs use the DFT code's usual PAW data, as the ground state did."}, "notes": ["The gradients are for atoms at rest. Vzz is the tensor's principal value of largest size. A coupling is the size of eQVzz/h, for the isotope's tabulated quadrupole moment Q (Stone, IAEA, INDC(NDS)-0833, 2021). A site's number counts its element's sites in the structure's order.", "Spin–orbit coupling is left out, which can move the gradients at and beside Pu, Pt and In. In our tests it moved some heavy elements' by next to nothing, and Bi's in Bi₂Se₃ by over half.", "The remaining notes are on the crystal's structure and ground state.", "A partly filled 5f shell has several states in r²SCAN, and a calculation can end in one that is up to 0.1 eV per atom above the lowest, with another gap and another ranking of the magnetic orders. In our tests, r²SCAN's volumes for metals with moments on plutonium ran from 6% too small to 10% too large.", "The ground state's moments on plutonium are the spins alone, without the orbital moments that spin–orbit coupling brings. The real moments on plutonium, and their order, may be quite different, and in many such metals they vanish.", "DFT can miss strong correlation in the 5f bands of plutonium, so the real states at the Fermi level may be quite different.", "r²SCAN can give a metal moments that are too large, or that the real one lacks, and can choose the wrong order."], "caution": "Some of these results are doubtful; see the notes after them.", "structure": {"cell": {"a": 7.629, "c": 4.008}, "sites": [["Pu", "3f", 0.4137, 0, 0], ["Pt", "1a", 0, 0, 0], ["Pt", "2d", "1/3", "2/3", 0.5], ["In", "3g", 0.7482, 0, 0.5]], "relaxed_in": "r²SCAN", "starting_structure": "a calculated one from the Open Quantum Materials Database"}, "values": {"sites": {"Pu": {"Vzz_1e21_V_per_m2": null}, "Pt1": {"Vzz_1e21_V_per_m2": 9.5, "asymmetry": 0.07, "Vzz_axis": "along c"}, "Pt2": {"Vzz_1e21_V_per_m2": 35.5, "asymmetry": 0.05, "Vzz_axis": "along c"}, "In": {"Vzz_1e21_V_per_m2": 1.52, "asymmetry": 0.46, "isotope": "115In", "quadrupole_coupling_size_MHz": 28.4, "highest_NQR_line_MHz": 4.65}}}, "ground_state": {"method": "r²SCAN", "program": "dft", "energy_above_hull_meV_per_atom": 0, "magnetic_order": "antiferromagnetic", "kind_of_order_is_decided_in_this_method": false}, "notes_on_the_results": {"notes": ["In 10²¹ V/m², Vzz comes out as +16.0 (asymmetry 0.21) at Pu. That isn't given as a value, since the f shell may be partly filled, and this calculation can't be relied on for which of its orbitals are filled.", "By Löwdin's projections in the DFT code, Pt1's d orbitals hold 9.00 electrons, and dxy + dx²−y² − (dxz + dyz)/2 − dz² is +0.02, with z along the axis of Vzz; Pt2's d orbitals hold 8.92 electrons, and dxy + dx²−y² − (dxz + dyz)/2 − dz² is 0.00, with z along the axis of Vzz. These counts move charge from anions to cations, so they compare only between sites with like neighbours, and to about 0.03 electron. A positive imbalance makes Vzz more positive, but uneven p orbitals, which aren't counted, often outweigh it.", "The gradient at Pt1 and Pt2 is what is left of large parts that cancel.", "At In, a coarser mesh of k-points may change the gradient by up to a quarter, or by 0.04 × 10²¹ V/m² where it is small.", "We haven't compared a gradient at Pt1 and Pt2 with measurement, so the known error doesn't cover it.", "The gradients are those of the magnetic state, whose order, uneven filling of the orbitals or slight distortion can give a site a gradient or an asymmetry that the structure's symmetry forbids. Where it makes a site's atoms differ, the largest is given. Vzz runs from +7.4 to +16.0 at Pu and from +0.76 to +1.52 at In. An NQR line leaves out the hyperfine field of that order, which would split it.", "The remaining notes are on the crystal's structure and ground state.", "The magnetic order is undecided, since the lowest states are too close to rank with confidence.", "In its magnetic order, a distortion shifts atoms by up to 0.01 Å, which is averaged out in the structure that is given."]}, "run_times": {"this_property": ["r²SCAN single point with electric field gradients (18 atoms, 504 k-points, spin-polarised): 24 min on 16 vCPUs (Intel Xeon).", "r²SCAN single point with electric field gradients on a coarser k-mesh as a check (18 atoms, 240 k-points, spin-polarised): 8.3 min on 16 vCPUs (Intel Xeon).", "r²SCAN single point (18 atoms, 294 k-points, spin-polarised): 23 min on 16 vCPUs (Intel Xeon).", "Together these used 15 vCPU-hours."]}}